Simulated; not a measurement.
{"film": "amorphous InGaZnO₄ of low density (5.24 g/cm³)", "defect": "none", "method": "Plane-wave PAW DFT in VASP 6.6.1, with the potentials In_d, Ga_d_GW, Zn, O and H, at 450 eV, in a periodic amorphous cell of about 72 metal atoms, made self-consistent at the one k-point (¼, ¼, ¼). Each run begins with a rough one in PBEsol, which in a charged cell gives a BRMIX warning, as it starts from neutral atoms. Every run is a single point at a structure that r²SCAN relaxed in our DFT code, in a cell that a learned potential had quenched. r²SCAN and LAK are meta-GGAs, and HSE06 is a screened hybrid. A quadrupole coupling, as NMR sees it, is C_Q = eQV_zz/h, where V_zz is the largest principal value in size of the electric field gradient at the nucleus, with the atoms at rest and no spin. η is that tensor's asymmetry, from 0 to 1, and near 1 the sign of C_Q means little. Q is 2.85783 for ²H, −25.58 for ¹⁷O, 772 for ¹¹⁵In, 107 for ⁷¹Ga and 122 for ⁶⁷Zn, in mb (Pyykkö, Mol. Phys. 116, 1328, 2018), the last good to 8%. The cores are frozen, so their polarisation is left out. Semicore r²SCAN frees the s and p shells under the metals' d shells, with their _sv_GW potentials at 520 eV. In, Ga and Zn count as bonded to O within 2.65, 2.35 and 2.5 Å, and to H within 2.45, 2.2 and 2.25, and H to O within 1.3.", "film's_making": "The film is modelled by 8 cubic, periodic and stoichiometric cells of 168 atoms, with no surface and no hydrogen of their own. A learned potential cooled each from a melt, at 10 K/ps from 1,900 to 700 K, in a swollen box that it then released, which left it less dense, with wider voids. r²SCAN relaxed the cells to zero pressure, though a cube keeps a shear stress of about 1 GPa, and aged them: it put a vacancy (neutral, and +2) or a proton at each O, or a hydride beside each metal atom, relaxed, undid that and relaxed again, and kept any form that was over 0.04 eV lower with no O–O or metal–metal bond. A wider search can still find lower ones. A sputtered or ALD film isn't made so, and its structure may differ.", "known_errors": "Against PySCF's r²SCAN with all electrons in 11 small molecules, the gradients at In, Ga and Zn were on average 10 to 12% too small with the usual potentials, and 2 to 4% with semicore ones, which free the next s and p shells. With either they were about 4% too small at O, and 3% too large at H. In four cells of amorphous InGaZnO₄, semicore potentials raised In's by 10%, Ga's by 9% and Zn's by 4%. No value here is corrected for that. In five defects' cells with the usual potentials, a cutoff of 600 eV or four k-points moved an element's in r²SCAN by under 1% on average. No larger cell was tried, and no second code has repeated a film.", "lab_check": "Against seven measured couplings of Zn, Ga and O in crystalline oxides and hydroxides, r²SCAN's median miss was 20%, which misses our bar of 15%, LAK's 20% and HSE06's 18%. r²SCAN's were 20 to 26% too small at three Ga, 43% at the one Zn, and up to 17% too large at three O. With semicore potentials, which we tried afterwards, its median miss was 18%. We found none at In or H, or in a film.", "series": "Quadrupole couplings: perfect cells of amorphous InGaZnO₄ of low density (5.24 g/cm³)", "cell": {"name": "cell 7", "atoms": "In24 Ga24 Zn24 O96", "side_Å": 13.43, "film's_density_g/cm³": 5.24}, "¹¹⁵In": {"columns": "the atom (and its neighbours), its shortest and longest bonds in Å, C_Q in MHz in r²SCAN, LAK, HSE06 and semicore r²SCAN, and η in r²SCAN", "rows": ["0 (5 O) 2.04 2.35 236 233 247 250 0.52", "1 (4 O) 1.97 2.21 -350 -346 -372 385 0.99", "2 (5 O) 2.07 2.24 203 200 214 219 0.76", "3 (5 O) 2.09 2.35 -228 -224 -241 249 0.98", "4 (5 O) 2.06 2.25 184 182 195 189 0.77", "5 (6 O) 2.04 2.43 194 193 204 206 0.98", "6 (4 O) 2.02 2.09 278 275 290 308 0.84", "7 (5 O) 2.05 2.18 -197 -193 -210 -202 0.64", "8 (4 O) 2.00 2.14 286 283 302 323 0.62", "9 (6 O) 2.08 2.63 202 199 214 223 0.40", "10 (5 O) 2.10 2.14 177 174 190 196 0.61", "11 (5 O) 2.06 2.24 236 236 249 263 0.62", "12 (5 O) 2.05 2.17 203 203 216 230 0.37", "13 (6 O) 2.12 2.29 181 180 189 187 0.86", "14 (5 O) 2.03 2.25 -261 -258 -278 -284 0.26", "15 (4 O) 2.02 2.15 214 212 230 236 0.14", "16 (5 O) 2.08 2.25 222 217 235 239 0.35", "17 (5 O) 2.07 2.20 -86 -85 -91 -102 0.88", "18 (5 O) 2.04 2.20 -198 -195 -210 223 0.96", "19 (6 O) 2.09 2.41 -213 -210 -225 -235 0.47", "20 (6 O) 2.10 2.39 140 139 148 157 0.33", "21 (6 O) 2.13 2.35 -163 -161 -173 -177 0.77", "22 (5 O) 2.09 2.15 -162 -160 -169 -179 0.54", "23 (5 O) 2.03 2.29 -132 -129 -140 -141 0.38"], "mean_size_of_C_Q_MHz": {"all": {"r²SCAN": 206, "LAK": 204, "HSE06": 218, "semicore r²SCAN": 225}, "the 4 with 4 O": {"r²SCAN": 282, "LAK": 279, "HSE06": 299, "semicore r²SCAN": 313}, "the 14 with 5 O": {"r²SCAN": 195, "LAK": 192, "HSE06": 206, "semicore r²SCAN": 212}, "the 6 with 6 O": {"r²SCAN": 182, "LAK": 180, "HSE06": 192, "semicore r²SCAN": 198}}}, "⁷¹Ga": {"columns": "the atom (and its neighbours), its shortest and longest bonds in Å, C_Q in MHz in r²SCAN, LAK, HSE06 and semicore r²SCAN, and η in r²SCAN", "rows": ["24 (4 O) 1.77 1.94 -27.7 -27.7 -29.1 -29.7 0.77", "25 (4 O) 1.81 1.86 11.5 11.4 11.9 12.6 0.71", "26 (4 O) 1.82 1.85 -9.1 -9.1 -9.8 -10.4 0.97", "27 (4 O) 1.83 1.91 -15.4 -15.5 -16.1 -16.6 0.80", "28 (4 O) 1.83 1.91 10.4 10.3 10.7 11.4 0.80", "29 (4 O) 1.82 1.89 19.3 19.2 20.1 21.1 0.15", "30 (4 O) 1.83 1.87 8.2 8.2 8.5 9.3 0.83", "31 (4 O) 1.77 1.93 20.9 21.0 22.0 22.5 0.75", "32 (4 O) 1.82 1.88 16.2 16.2 16.9 17.6 0.66", "33 (4 O) 1.80 1.89 23.8 23.7 24.5 26.2 0.59", "34 (4 O) 1.83 1.86 12.8 12.7 13.2 14.4 0.42", "35 (4 O) 1.81 1.87 -17.1 -17.0 -17.8 -19.0 0.88", "36 (4 O) 1.83 1.92 20.2 20.2 20.9 22.0 0.62", "37 (4 O) 1.83 1.90 -16.1 -16.0 -16.7 -17.7 0.86", "38 (4 O) 1.82 1.89 -17.3 -17.4 -18.0 -18.7 0.61", "39 (4 O) 1.82 1.92 14.7 14.7 15.4 16.0 0.72", "40 (4 O) 1.82 1.89 34.3 34.2 35.3 37.3 0.45", "41 (4 O) 1.82 1.86 -13.8 -13.7 -14.3 -15.2 0.64", "42 (4 O) 1.81 1.94 23.0 23.0 24.0 25.4 0.90", "43 (4 O) 1.82 1.90 20.0 19.9 20.5 21.4 0.66", "44 (4 O) 1.82 1.88 -12.4 -12.3 -13.0 -13.5 0.80", "45 (4 O) 1.79 1.91 -23.7 -23.7 -24.9 -25.7 0.54", "46 (5 O) 1.83 2.15 -12.9 -12.9 -13.3 -14.2 0.79", "47 (5 O) 1.84 2.33 18.9 19.1 19.6 20.1 0.55"], "mean_size_of_C_Q_MHz": {"all": {"r²SCAN": 17.5, "LAK": 17.5, "HSE06": 18.2, "semicore r²SCAN": 19.1}, "the 22 with 4 O": {"r²SCAN": 17.6, "LAK": 17.6, "HSE06": 18.3, "semicore r²SCAN": 19.2}}}, "⁶⁷Zn": {"columns": "the atom (and its neighbours), its shortest and longest bonds in Å, C_Q in MHz in r²SCAN, LAK, HSE06 and semicore r²SCAN, and η in r²SCAN", "rows": ["48 (4 O) 1.93 2.10 20.7 21.0 21.0 21.4 0.80", "49 (4 O) 1.88 2.37 49.7 50.6 50.0 51.6 0.12", "50 (4 O) 1.90 2.22 30.2 30.6 30.9 31.3 0.41", "51 (4 O) 1.91 2.02 15.3 15.4 15.7 15.8 0.74", "52 (4 O) 1.90 2.08 -20.0 -20.3 -20.7 -20.2 0.90", "53 (4 O) 1.87 2.23 -31.6 -32.0 -33.3 -32.5 0.86", "54 (4 O) 1.95 2.08 14.8 15.1 15.3 15.6 0.72", "55 (4 O) 1.90 2.14 -22.2 -22.6 -23.5 -23.9 0.37", "56 (4 O) 1.94 2.00 -10.0 -10.1 -10.6 -10.5 0.65", "57 (4 O) 1.91 2.04 21.1 21.3 21.5 20.8 0.31", "58 (4 O) 1.85 2.16 27.9 28.4 28.7 28.4 0.96", "59 (4 O) 1.89 2.27 36.3 36.8 36.7 37.7 0.70", "60 (4 O) 1.91 2.02 -19.1 -19.3 -20.1 -20.9 0.55", "61 (4 O) 1.87 2.10 -29.9 -30.2 -31.5 -31.2 0.24", "62 (4 O) 1.87 2.13 28.5 28.9 -29.2 29.1 0.95", "63 (4 O) 1.90 2.28 29.4 29.9 30.1 30.3 0.47", "64 (5 O) 1.95 2.12 9.4 9.6 9.2 10.4 0.17", "65 (4 O) 1.96 2.01 15.6 16.1 -15.9 -16.5 0.98", "66 (4 O) 1.90 2.02 18.1 18.2 18.5 18.9 0.24", "67 (4 O) 1.94 2.04 -8.7 -8.8 -9.0 -8.9 0.43", "68 (4 O) 1.88 2.17 -24.4 -24.5 -25.5 -24.5 0.54", "69 (4 O) 1.91 2.01 28.5 29.1 28.9 29.5 0.19", "70 (4 O) 1.89 2.10 25.8 26.2 26.1 27.3 0.85", "71 (4 O) 1.99 2.03 -19.3 -19.5 -20.2 -20.0 0.69"], "mean_size_of_C_Q_MHz": {"all": {"r²SCAN": 23.2, "LAK": 23.5, "HSE06": 23.8, "semicore r²SCAN": 24.1}, "the 23 with 4 O": {"r²SCAN": 23.8, "LAK": 24.1, "HSE06": 24.5, "semicore r²SCAN": 24.6}}}, "¹⁷O": {"columns": "the atom (and its neighbours), its shortest and longest bonds in Å, C_Q in MHz in r²SCAN, LAK, HSE06 and semicore r²SCAN, and η in r²SCAN", "rows": ["72 (In2Zn2) 1.99 2.63 2.12 2.03 2.19 2.09 0.64", "73 (InGa2) 1.84 2.14 5.22 4.84 5.40 5.23 0.61", "74 (In2Ga) 1.95 2.16 4.95 4.61 5.23 4.95 0.47", "75 (InGaZn) 1.81 2.09 5.14 4.61 5.39 5.12 0.27", "76 (Ga3) 1.87 1.94 4.57 4.27 4.72 4.58 0.22", "77 (InGaZn) 1.83 2.05 4.79 4.44 4.98 4.78 0.62", "78 (InGaZn) 1.82 2.05 4.84 4.45 5.08 4.83 0.72", "79 (In3Ga) 1.83 2.35 -2.82 -2.63 -2.93 -2.83 0.69", "80 (Ga2Zn) 1.85 1.92 4.74 4.32 4.91 4.75 0.42", "81 (InZn2) 1.89 2.03 3.51 -3.00 3.67 3.48 0.94", "82 (InGaZn2) 1.87 2.38 -2.22 -2.05 -2.32 -2.23 0.82", "83 (In2Zn) 1.97 2.07 -4.89 -4.47 -5.24 -4.90 0.85", "84 (GaZn2) 1.82 1.94 4.37 3.98 4.56 4.38 0.66", "85 (InGaZn2) 1.94 2.20 2.82 2.60 2.93 2.82 0.48", "86 (InGa2) 1.84 2.10 4.81 4.50 5.01 4.82 0.30", "87 (InGa2) 1.85 2.14 5.71 5.32 5.97 5.72 0.36", "88 (InGaZn) 1.79 2.11 5.61 5.18 5.79 5.61 0.38", "89 (GaZn2) 1.82 1.97 4.85 4.40 5.06 4.85 0.48", "90 (In2GaZn) 1.90 2.35 4.89 4.49 5.17 4.90 0.21", "91 (InGaZn) 1.83 2.05 -5.37 -5.04 -5.62 -5.36 0.83", "92 (InGa2) 1.83 2.11 4.77 4.42 4.97 4.78 0.25", "93 (InGaZn) 1.77 2.11 4.97 4.42 5.22 4.98 0.65", "94 (In2Ga) 1.87 2.13 3.44 3.08 3.67 3.45 0.46", "95 (InGaZn) 1.83 2.19 5.33 4.93 5.50 5.33 0.10", "96 (Ga2Zn2) 1.85 2.23 3.05 2.86 3.20 3.05 0.78", "97 (In2Zn2) 1.98 2.24 1.89 1.70 1.95 1.88 0.65", "98 (Ga2Zn) 1.84 2.02 5.33 4.95 5.51 5.34 0.41", "99 (In2Zn2) 2.02 2.12 1.70 1.57 1.84 1.68 0.78", "100 (InGa2) 1.85 2.24 5.08 4.81 5.22 5.09 0.49", "101 (InGa2) 1.89 2.10 5.72 5.34 5.89 5.72 0.11", "102 (In2GaZn) 1.89 2.31 -2.03 -1.92 -2.09 -2.03 0.97", "103 (In2Ga) 1.86 2.16 5.71 5.32 5.93 5.72 0.22", "104 (InGaZn) 1.83 2.07 5.83 5.41 6.00 5.80 0.04", "105 (In2GaZn) 1.86 2.41 3.09 2.86 3.14 3.04 0.61", "106 (InGaZn2) 1.88 2.16 2.39 2.17 2.52 2.38 0.70", "107 (InGa2) 1.87 2.20 3.16 2.98 3.28 3.16 0.77", "108 (InGaZn) 1.82 2.16 3.87 3.39 4.10 3.88 0.54", "109 (InGaZn2) 1.96 2.17 -1.42 -1.33 -1.46 -1.43 0.38", "110 (In3Zn) 2.11 2.29 3.10 2.91 3.26 3.07 0.97", "111 (InGa2) 1.81 2.10 4.54 4.11 4.78 4.54 0.43", "112 (InGaZn) 1.81 2.04 5.72 5.26 5.96 5.71 0.19", "113 (In2Zn2) 1.94 2.43 2.29 2.10 2.39 2.28 0.77", "114 (Ga2Zn) 1.83 1.96 5.02 4.59 5.23 5.03 0.70", "115 (In2GaZn) 1.93 2.33 -2.40 -2.17 -2.53 -2.37 0.90", "116 (InGa2) 1.83 2.17 4.89 -4.51 5.13 4.90 0.95", "117 (Ga2Zn) 1.83 2.08 4.70 4.29 4.89 4.70 0.67", "118 (InZn2) 1.88 2.03 5.26 4.80 5.47 5.25 0.63", "119 (In3Zn) 1.99 2.40 3.28 -3.05 3.53 3.26 0.99", "120 (GaZn3) 1.90 2.04 -1.33 -1.21 -1.45 -1.34 0.11", "121 (InGaZn) 1.81 2.29 5.14 4.88 5.27 5.14 0.18", "122 (In2Ga) 1.82 2.14 5.89 5.43 6.13 5.87 0.48", "123 (In2Ga) 1.83 2.21 5.63 5.13 5.88 5.63 0.12", "124 (InGaZn) 1.81 2.14 3.55 3.28 3.70 3.58 0.62", "125 (In2Zn) 1.87 2.16 4.52 4.12 4.80 4.52 0.62", "126 (In3) 2.15 2.17 4.98 4.54 5.27 4.95 0.25", "127 (In2Zn) 1.99 2.09 5.17 4.76 5.43 5.16 0.81", "128 (In3Ga) 2.08 2.17 -2.63 -2.47 -2.77 -2.62 0.80", "129 (In2Ga) 1.82 2.13 4.45 4.05 4.65 4.44 0.71", "130 (Ga3) 1.86 1.88 6.33 6.02 6.50 6.35 0.14", "131 (In2GaZn) 1.92 2.18 2.70 2.52 2.86 2.67 0.46", "132 (In2Zn) 1.97 2.13 4.33 4.02 4.56 4.31 0.33", "133 (In2Zn) 1.90 2.07 3.98 3.63 4.24 3.98 0.15", "134 (Ga2Zn) 1.83 1.98 5.63 5.29 5.78 5.65 0.28", "135 (GaZn2) 1.77 1.95 4.67 4.20 4.89 4.67 0.38", "136 (GaZn2) 1.82 1.96 3.59 3.36 3.76 3.60 0.39", "137 (GaZn2) 1.84 1.95 5.52 5.12 5.65 5.50 0.59", "138 (InGaZn) 1.85 2.11 5.17 4.67 5.45 5.19 0.33", "139 (In2GaZn) 1.85 2.37 2.85 2.63 3.06 2.85 0.55", "140 (Ga3) 1.85 1.91 6.43 5.95 6.63 6.44 0.14", "141 (In2GaZn) 1.93 2.39 2.39 2.16 2.45 2.36 0.56", "142 (Ga2Zn2) 1.86 2.27 3.12 2.84 3.25 3.12 0.57", "143 (InGaZn2) 1.89 2.21 1.67 1.58 1.78 1.69 0.73", "144 (In2Zn) 1.97 2.06 2.95 2.52 3.18 2.97 0.63", "145 (In2GaZn) 1.85 2.25 -1.98 -1.83 -2.07 -1.99 0.44", "146 (In2Zn2) 2.05 2.23 6.05 5.45 6.37 6.05 0.44", "147 (In2Zn2) 2.09 2.28 -2.28 -2.14 -2.44 -2.29 0.51", "148 (In2Ga) 1.91 2.11 5.73 5.22 6.01 5.71 0.58", "149 (In2Ga) 1.80 2.20 4.62 4.29 4.80 4.64 0.71", "150 (InGa2) 1.83 2.28 -4.44 -4.14 -4.59 -4.45 0.73", "151 (In2Zn2) 2.00 2.35 -1.72 -1.73 -1.69 -1.70 1.00", "152 (In2Zn) 1.94 2.08 5.27 4.70 5.60 5.27 0.45", "153 (InZn2) 1.90 2.05 5.36 4.87 5.56 5.35 0.54", "154 (InGaZn) 1.82 2.09 4.08 3.83 4.25 4.09 0.48", "155 (In2Zn2) 1.97 2.26 -1.79 -1.65 -1.83 -1.77 0.84", "156 (InZn2) 1.87 2.02 4.68 4.34 4.83 4.69 0.77", "157 (InGaZn) 1.82 2.08 4.33 3.86 4.59 4.31 0.22", "158 (In2Zn) 1.92 2.14 4.43 4.10 4.65 4.43 0.31", "159 (InGaZn) 1.82 2.15 5.24 5.01 5.40 5.22 0.10", "160 (InGaZn) 1.86 2.15 3.36 3.11 3.50 3.36 0.87", "161 (InGaZn) 1.84 2.09 5.71 5.36 5.93 5.72 0.64", "162 (Ga2Zn) 1.83 2.01 5.05 4.61 5.26 5.07 0.28", "163 (In2GaZn) 1.82 2.27 -4.05 -3.88 -4.20 -4.06 0.21", "164 (Ga2Zn) 1.82 1.94 5.19 4.82 5.39 5.20 0.72", "165 (InGaZn) 1.84 2.05 4.85 4.47 4.98 4.83 0.40", "166 (In2Ga) 1.84 2.14 5.04 4.65 5.28 5.03 0.66", "167 (InGaZn) 1.85 2.16 5.13 4.79 5.29 5.13 0.57"], "mean_size_of_C_Q_MHz": {"all": {"r²SCAN": 4.2, "LAK": 3.87, "HSE06": 4.38, "semicore r²SCAN": 4.2}, "the 67 with 3 metals": {"r²SCAN": 4.88, "LAK": 4.5, "HSE06": 5.09, "semicore r²SCAN": 4.88}, "the 29 with 4 metals": {"r²SCAN": 2.62, "LAK": 2.43, "HSE06": 2.75, "semicore r²SCAN": 2.62}}}, "run_times": ["r²SCAN ground state, with core levels and field gradients, in VASP (168 atoms): 525 s on 16 vCPUs (AMD EPYC).", "LAK ground state, with core levels and field gradients, in VASP (168 atoms): 810 s on 16 vCPUs (AMD EPYC).", "HSE06 ground state, with core levels and field gradients, in VASP (168 atoms): 2,830 s on 16 vCPUs (Intel Xeon).", "semicore r²SCAN ground state, with core levels and field gradients, in VASP (168 atoms): 3,372 s on 16 vCPUs (Intel Xeon)."]}